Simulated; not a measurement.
{"formula": "SrCu2O4", "space_group": "I4_1/a", "property": "band gap under pressure", "method": {"name": "r²SCAN, from cells of slightly less and more volume with the shape and atoms relaxed, at 0 K", "program": "dft", "known_error": "In our tests of r²SCAN on nine mostly stiff crystals without moments, the gap's dE/d ln V was on average 1.0 eV from the measured one and its dE/dP 7 meV per GPa, though a soft crystal's error per GPa can be many times that."}, "notes": ["The remaining notes are on the crystal's structure and ground state.", "In our tests on oxides and fluorides of Cu or Ag that is beyond divalent, the gap in r²SCAN was typically 45 to 65% narrower than HSE06's, which may itself be too wide."], "caution": "Some of these results are doubtful; see the notes after them.", "structure": {"origin_choice": 2, "cell": {"a": 5.954, "c": 9.463}, "sites": [["Sr", "4a", 0, 0.25, 0.125], ["Cu", "8d", 0, 0, 0.5], ["O", "16f", 0.1425, 0.0103, 0.3282]], "relaxed_in": "r²SCAN", "starting_structure": "a calculated one, made by putting other elements into a structure from the Materials Project or the Crystallography Open Database and relaxing it with the learned potential PET-OMat"}, "values": {"gap_slope_with_pressure_meV_per_GPa": null, "gap_slope_with_log_volume_eV": null, "least_direct_gap_slope_with_log_volume_eV": -2.5, "hydrostatic_bulk_modulus_GPa": 116}, "ground_state": {"method": "r²SCAN", "program": "dft", "energy_above_hull_meV_per_atom": 0, "band_gap_eV": 1.02, "magnetic_order": "none"}, "notes_on_the_results": {"notes": ["With 2% less and more volume (steps of 0.02 in ln V), and the shape and atoms relaxed, the pressure changes by +2.42 and −2.22 GPa, which is a bulk modulus of 116 GPa. Each 1% of volume changes a by 0.45% and c by 0.10%.", "The r²SCAN gap changes by +28 meV when squeezed and by −44 meV when stretched. Those make no single slope, as the top of the valence bands moves to another k-point when squeezed. The squeezed side alone gives a dE/d ln V of −1.41 eV and the stretched side −2.22, and neither counts as a result.", "The least direct gap changes by +51 meV when squeezed and by −49 meV when stretched, so its dE/d ln V is −2.50 eV and its dE/dP is 21.5 meV per GPa."]}, "run_times": {"this_property": ["r²SCAN relaxation in a fixed cell, 5 runs (14 atoms, 245 k-points): from 5 s (1 step) to 24 s (4 steps) on 16 vCPUs, summing to 66 s.", "r²SCAN single point with band energies, 3 runs (14 atoms): from 7 s (4×4×4 k-mesh, bands at 46 k-points) to 8 s (5×5×5 k-mesh, bands at 45 k-points) on 4 vCPUs (AMD EPYC), summing to 22 s.", "Together these used 19 vCPU-minutes."]}}